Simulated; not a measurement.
{"formula": "Bi(BF4)3", "space_group": "P6_3/m", "property": "point defect", "of": {"defect": "Bi vacancy"}, "method": {"name": "r²SCAN supercell at one k-point, searched from several starting structures in PBEsol, corrected for its size, and set against HSE06's band edges", "program": "VASP 6.6.1, with our DFT code for the band edges and the permittivity, and pydefect 0.10.1 for the correction"}, "notes": ["Charges from +1 to −3 were calculated, in a supercell of 96 atoms whose images lie 10.6 Å apart. There, at one mean-value k-point, away from Γ, VASP relaxed 34 defect structures with PBEsol, and then, with r²SCAN, the best at each charge that the defect held. A relaxation stops, often at its first step in the second functional, once it is predicted to gain under 4 meV more in the first or 8 meV in the second, and that gain is counted. One that runs out of steps may have up to 50 meV left. The size correction (after Kumagai and Oba) uses a static permittivity of 7.1 to 12.9 by axis.", "The band edges are HSE06's, by our DFT code, 8.0 eV apart. Aligned by the mean electrostatic potential, HSE06's valence-band top lies 0.99 eV below r²SCAN's, and its conduction-band bottom 0.28 eV above r²SCAN's, whose gap is 6.68 eV with the supercell's settings. These values leave out spin–orbit coupling, which narrows the ground state's gap by 1.62 eV. Unless it is said below, a deep level stays put while those edges move, so its depth changes by that edge's shift.", "The remaining notes are on the crystal's structure and ground state.", "Without spin–orbit coupling, the gap in r²SCAN of a compound of Pb, Bi or Po can be far wider than the real one, as it is in PbTe and Bi₂Te₃.", "With spin–orbit coupling a gap in r²SCAN is usually too narrow, so it needn't be nearer the real one than the gap without."], "caution": "Some of these results are doubtful; see the notes after them.", "structure": {"cell": {"a": 8.947, "c": 5.754}, "sites": [["Bi", "2c", "1/3", "2/3", 0.25], ["B", "6h", 0.3836, 0.0923, 0.25], ["F", "6h", 0.0245, 0.4738, 0.25], ["F", "6h", 0.2123, 0.0115, 0.25], ["F", "12i", 0.2018, 0.7456, 0.5515]], "relaxed_in": "r²SCAN", "starting_structure": "a guess, made by putting other elements into another crystal's structure, and relaxing or resizing it with learned potentials"}, "values": {"stable_charges": null, "transition_levels": null, "formation_energy_with_fermi_level_at_valence_band_top_eV": null, "formation_energy_with_fermi_level_in_mid_gap_eV": null}, "ground_state": {"method": "r²SCAN", "program": "our DFT code", "energy_above_hull_meV_per_atom": 0, "magnetic_order": "none"}, "notes_on_the_results": {"notes": ["The defect's levels aren't settled, since at a charge of +1, 0 and −1 a run didn't finish or didn't settle.", "The study goes on without counting those runs of the defect, so none of the numbers below is settled. That leaves no calculated state at a charge of +1, though one there may be stable. It may lie far lower, so any formation energy below may be far too high, and any charge beyond those that were calculated is a guess. As the Fermi level rises through the gap, the defect's charge goes from 0 to −1, then −2, then −3. (0/−1) isn't settled: at a charge of 0, a state that holds its hole may be missing. (−1/−2) isn't settled: at a charge of −1, a state that holds its hole may be missing. (−2/−3) lies 3.90 eV above the valence-band top and 4.05 eV below the conduction-band bottom: its hole traps itself on a pair of F that were 2.32 Å apart. That comes from the closed shell's own orbital, counted from the band edge, which avoids the self-interaction that spreads such a carrier. This level moves with that edge, so HSE06's shift is no part of its depth. It isn't known whether the defect can turn positive.", "At a charge of −3, its 9 nearest F (at first 2.39 to 2.42 Å away) move about 0.2 Å outwards. At a charge of −2 the defect has the trapped hole. It is shared by two F, which close from 2.32 to 1.95 Å and hold 52% and 47% of its orbital.", "Formation energy, not settled: −0.17 eV with the Fermi level in mid-gap (7.36 eV or less at the valence-band top and −12.11 eV at the conduction-band bottom), under the conditions of growth that favour the defect most, with a chemical potential, counted from the element at 0 K, of −7.71 eV for Bi, in equilibrium with F₂ gas at 1000 K and 1 bar and solid BF₃ from the Materials Project. Under the conditions that favour it least, it costs 7.71 eV more. Where the energy is below zero, the defect would form until it had moved the Fermi level.", "At a charge of −2 the defect can capture an electron from the conduction-band bottom, which frees 4.05 eV. Its luminescence isn't settled, since its levels aren't, so these numbers are only for information. The atoms then move, by 5.5 amu^½ Å in mass-weighted distance, and give 2.55 eV to phonons, so the emission peaks at 1.51 eV. Of that relaxation, 0.52 eV is the correction for the cell's size, mostly for the ions' polarisation beyond it. The motion and its forces are only those within the cell. By the forces that set off that motion, the phonons' mean energy is 90 meV, and so the Huang–Rhys factor is 28. That makes the band 1.13 eV wide at half its height in the cold, and 1.16 eV at 300 K. The two states' parabolas cross 0.22 eV up, which is the classical barrier to capture without light. Any error in HSE06's gap passes into these energies.", "At a charge of +1, 0 and −1 at least one starting structure didn't settle, or rearranged the whole cell, and is left out. At a charge of −1 or above, the vacancy's holes can bond the anions around it in many ways. So further starting structures brought those anions together, or moved one towards the empty site. The most promising new structures, if any, were also relaxed in r²SCAN, and count where it finds them clearly lower. A still lower one isn't ruled out.", "These further numbers aren't settled. States at a charge of 0 and −1 aren't counted, since this method can't put a further, loosely held hole on the same footing as the trapped first one. If they are counted, then by r²SCAN's own states, at 0, −1, −2 and −3, without the trapped one, (0/−1) lies 1.29 eV above the valence-band top, and (−1/−2) lies 1.94 eV above the valence-band top."], "on_the_method": {"known_error": "This sort of defect wasn't checked systematically, but donors' levels deeper than 0.1 eV were 0.4 eV from measured ones on average, and anion vacancies' 0.6 eV; formation energies were 0.5 eV off for Schottky and Frenkel pairs, nearly all in halides, and a like calculation of neutral oxygen vacancies was 0.8 eV off."}}, "run_times": {"this_property": ["Our DFT code, HSE06 single point with band energies (32 atoms, 36 k-points, bands at 1 k-point): 1.9 min on 16 vCPUs (AMD EPYC).", "Our DFT code, r²SCAN single point with band energies (32 atoms, 80 k-points, bands at 4 k-points): 8 s on 16 vCPUs (AMD EPYC).", "Our DFT code, r²SCAN DFPT Γ-point phonons, permittivity and Born charges with their ground state (32 atoms, 36 k-points, further k-points of its own for the field's response): 67 s on 16 vCPUs (AMD EPYC).", "pydefect, finite-size charge corrections, 30 runs: 2 to 4 s each on 4 vCPUs, summing to 82 s.", "Its runs, timed or not, include those on the perfect crystal, and any on an element, but not those behind its hull of competing phases."]}}